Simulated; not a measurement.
{"formula": "RbNi(CN)2Cl", "space_group": "I4/mmm", "property": "electric field gradients and quadrupole couplings", "method": {"name": "r²SCAN", "program": "our DFT code", "known_error": "In our tests on 74 crystals, none a known magnet or with a U, 83 quadrupole couplings lay typically 10% from the measured ones, but small ones can be far off, and in four salts with nearly degenerate d orbitals Fe's Mössbauer splittings were mostly 1.6 to 3 times too large."}, "notes": ["The gradients are for atoms at rest. Vzz is the tensor's principal value of largest size. A coupling is the size of eQVzz/h, for the isotope's tabulated quadrupole moment Q (Stone, IAEA, INDC(NDS)-0833, 2021). A site's number counts its element's sites in the structure's order.", "The gradients are those of the magnetic state, whose order, uneven filling of the orbitals or slight distortion can give a site a gradient or an asymmetry that the structure's symmetry forbids. Where it makes a site's atoms differ, the largest is given. An NQR line leaves out the hyperfine field of that order, which would split it.", "The remaining notes are on the crystal's structure and ground state.", "r²SCAN can choose the wrong magnetic order, or give one to a crystal that really has none."], "caution": "Some of these results are doubtful; see the notes after them.", "values": {"sites": {"Rb": {"Vzz_1e21_V_per_m2": 3.1, "asymmetry": 0.0, "isotope": "87Rb", "quadrupole_coupling_size_MHz": 10.0, "highest_NQR_line_MHz": 5.01}, "Ni1": {"Vzz_1e21_V_per_m2": -8.53, "asymmetry": 0.0, "isotope": "61Ni", "quadrupole_coupling_size_MHz": 33.4, "highest_NQR_line_MHz": 16.7}, "Ni2": {"Vzz_1e21_V_per_m2": 5.98, "asymmetry": 0.0, "isotope": "61Ni", "quadrupole_coupling_size_MHz": 23.4, "highest_NQR_line_MHz": 11.7}, "C": {"Vzz_1e21_V_per_m2": -5.51, "asymmetry": 0.09}, "N": {"Vzz_1e21_V_per_m2": -5.79, "asymmetry": 0.17, "isotope": "14N", "quadrupole_coupling_size_MHz": 2.86, "highest_NQR_line_MHz": 2.27}, "Cl": {"Vzz_1e21_V_per_m2": 8.09, "asymmetry": 0.0, "Vzz_axis": "along c (towards a neighbouring Ni)", "isotope": "35Cl", "quadrupole_coupling_size_MHz": 16.0, "highest_NQR_line_MHz": 8.0}}}, "structure": {"cell": {"a": 7.054, "c": 10.958}, "sites": [["Rb", "4d", 0, 0.5, 0.25], ["Ni", "2a", 0, 0, 0], ["Ni", "2b", 0, 0, 0.5], ["C", "8h", 0.1827, 0.1827, 0], ["N", "8h", 0.2991, 0.2991, 0], ["Cl", "4e", 0, 0, 0.2745]], "relaxed_in": "r²SCAN", "starting_structure": "a calculated one from the Materials Project"}, "ground_state": {"method": "r²SCAN", "program": "our DFT code", "energy_above_hull_meV_per_atom": 178, "magnetic_order": "antiferromagnetic"}, "notes_on_the_results": {"notes": ["By Löwdin's projections, Cl's p orbital along the axis of Vzz holds 1.81 electrons, and the two across it 1.95 each on average. These counts move charge from anions to cations, so they compare only between sites with like neighbours, and to about 0.03 electron. In our tests an imbalance of under 0.2 electron followed the gradient poorly.", "The gradient at Ni1 and Ni2 is less sure than the known error says. In our repeats of gradients over 0.3 × 10²¹ V/m² that passed our other checks, our DFT code's and VASP's sizes differed by over a quarter at 17 of 48 sites of Ni and 12 of 44 of Ir, against 4% of all others.", "The remaining notes are on the crystal's structure and ground state.", "Without a U, the gap in r²SCAN of a compound with moments on an open d shell can be several times too narrow."]}, "run_times": {"this_property": ["Our DFT code, r²SCAN single point with electric field gradients (28 atoms, 108 k-points, spin-polarised): 47 s on 16 vCPUs (AMD EPYC).", "Our DFT code, r²SCAN single point (28 atoms, 108 k-points, spin-polarised): 61 s on 16 vCPUs (AMD EPYC).", "Together these used 29 vCPU-minutes."]}}